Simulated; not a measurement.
{"formula": "Ca3Au", "space_group": "Cmcm", "property": "relaxed structure and formation energy", "method": {"name": "r²SCAN", "program": "our DFT code", "known_error": "On alloys and other crystals with few anions or none in our tests, it missed measured formation enthalpies by 0.05 eV per atom and volumes by 1.5% on average. Its competing phases and elements may have used any of our builds. Put on one zero, their energies agreed within 0.13 meV per atom in nine of ten, but about one magnetic run in fifty ended in another state."}, "notes": ["A learned potential took the relaxation's first steps, and DFT finished it. No distortion of lower symmetry was looked for, except any that an order of spins or orbitals brings, so the crystal may be unstable against one.", "The values with spin–orbit coupling rest on a further run, with no atom moved. All the others leave it out. In our tests on six compounds, our DFT code and VASP differed by 0.01 eV per atom on average in the coupling's effect on the formation energy.", "The hull is built from a list of measured and predicted phases of these elements, in the same method. Most of those were relaxed by a learned potential and then loosely by DFT, which in a few left the potential's cell as it was.", "In our tests the cohesive energies of 22 transition metals missed by 0.4 eV per atom on average, and a compound carries its elements' errors in proportion.", "The states at the Fermi level are averaged over about 0.1 eV.", "A label such as Ca1 counts that element's sites, in the structure's order.", "The formation energy is relative to fcc Ca and fcc Au."], "structure": {"cell": {"a": 4.127, "b": 13.222, "c": 9.678}, "sites": [["Ca", "4c", 0, 0.0753, 0.25], ["Ca", "8f", 0, 0.3531, 0.0651], ["Au", "4c", 0, 0.7439, 0.25]], "relaxed_in": "r²SCAN", "before_relaxation": {"source": "a calculated one from the Alexandria database", "space_group": "Cmcm", "cell": {"a": 4.109, "b": 13.126, "c": 9.782}, "sites": [["Ca", "4c", 0, 0.0731, 0.25], ["Ca", "8f", 0, 0.3554, 0.0635], ["Au", "4c", 0, 0.7459, 0.25]]}}, "values": {"formation_energy_eV_per_atom": -0.491, "energy_above_hull_meV_per_atom": 10, "cohesive_energy_eV_per_atom": 2.91, "band_gap_eV": 0.0, "states_at_fermi_level_per_eV_per_atom": 0.85, "unenhanced_sommerfeld_coefficient_mJ_per_K2_per_mol_of_atoms": 2.01, "density_g_per_cm3": 3.99, "volume_Å3_per_atom": 33.01, "magnetic_order": "none", "formation_energy_with_spin_orbit_eV_per_atom": -0.504, "band_gap_with_spin_orbit_eV": 0.0, "states_at_fermi_level_with_spin_orbit_per_eV_per_atom": 0.82, "dimensions_of_bonding": 3, "is_polar": false, "nearest_neighbours_Å": {"Ca–Au": 3.04}, "neighbours": {"Ca1": "2 Au at 3.04 Å (86° apart) and 12 Ca at 3.80 to 4.13 Å", "Ca2": "3 Au (2 at 3.09 and 1 at 3.31 Å) and 11 Ca at 3.58 to 4.13 Å", "Au": "8 Ca (2 at 3.04, 4 at 3.09 and 2 at 3.31 Å)"}, "lowest_mixture_of_other_formulas": [{"formula": "Ca5Au2", "space_group": "C2/c", "share_of_atoms": 0.875, "formation_energy_eV_per_atom": -0.573, "structure_is_from": "the Materials Project"}, {"formula": "Ca", "share_of_atoms": 0.125}], "energy_above_that_mixture_meV_per_atom": 10}, "measured": ["Measured on Ca3Au (Pnma): volume 33.03 Å³/atom (diffraction)."], "notes_on_the_results": {"notes": ["Another structure of this formula, a measured one (COD 1510066) in space group Pnma, lies 8 meV per atom below the crystal. That structure has a formation energy of −0.499 eV per atom and 33.0 Å³ per atom, and is listed with 16 atoms in its primitive cell. On its own mesh of k-points, that structure's gap is zero in r²SCAN.", "No lower state came from starting with parallel or opposed spins."]}, "run_times": {"relaxation_and_ground_state": ["The learned potential PET-MAD, first guess at the structure, which DFT may not use (8 atoms): 11 s on 4 vCPUs (AMD EPYC).", "Our DFT code, r²SCAN single point, 7 runs (8 atoms): from 10 s (144 k-points, light settings) to 47 s (144 k-points, spin-polarised, light settings) on 4 vCPUs (AMD EPYC), summing to 4.0 min.", "Our DFT code, r²SCAN single point, 3 runs (spin-polarised, light settings): from 17 s (8 atoms, 144 k-points) to 30 s (16 atoms, 72 k-points) on 16 vCPUs (AMD EPYC), summing to 64 s.", "Our DFT code, r²SCAN relaxation, 2 runs (8 atoms, 5 steps): 11 s (144 k-points) and 17 s (400 k-points) on 16 vCPUs (AMD EPYC).", "Our DFT code, r²SCAN single point with band energies (8 atoms, 160 k-points, bands at 168 k-points): 8 s on 16 vCPUs (AMD EPYC).", "Our DFT code, r²SCAN single point with density of states (8 atoms, 96 k-points, 768-point k-mesh for the density of states): 10 s on 16 vCPUs (AMD EPYC).", "Our DFT code, r²SCAN+SOC single point with density of states (8 atoms, 96 k-points, 768-point k-mesh for the density of states): 38 s on 16 vCPUs (AMD EPYC).", "Together these used 56 vCPU-minutes."]}}